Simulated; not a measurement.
{"formula": "Y6NiIr5", "space_group": "Cmmm", "property": "electric field gradients and quadrupole couplings", "method": {"name": "r²SCAN", "program": "dft", "known_error": "In our tests on 74 crystals, none a known magnet or with a U, 83 quadrupole couplings lay typically 10% from the measured ones, but small ones can be far off, and in four salts with nearly degenerate d orbitals Fe's Mössbauer splittings were mostly 1.6 to 3 times too large."}, "notes": ["Spin–orbit coupling is left out, which can move the gradients at and beside Ir. In our tests it moved some heavy elements' by next to nothing, and Bi's in Bi₂Se₃ by over half.", "The gradients are those of the magnetic state, whose order, uneven filling of the orbitals or slight distortion can give a site a gradient or an asymmetry that the structure's symmetry forbids. An NQR line leaves out the hyperfine field of that order, which would split it.", "The remaining notes are on the crystal's structure and ground state.", "The magnetic orders were compared without spin–orbit coupling, which is strong on Ir, and can change which is lowest."], "caution": "Some of these results are doubtful; see the notes after them.", "values": {"sites": null}, "structure": {"cell": {"a": 4.822, "b": 14.479, "c": 6.825}, "sites": [["Y", "4k", 0, 0, 0.2494], ["Y", "8n", 0, 0.3334, 0.2492], ["Ni", "2b", 0.5, 0, 0], ["Ir", "2c", 0.5, 0, 0.5], ["Ir", "4i", 0, 0.1652, 0], ["Ir", "4j", 0, 0.1671, 0.5]], "relaxed_in": "r²SCAN", "starting_structure": "a calculated one from the Alexandria database"}, "ground_state": {"method": "r²SCAN", "program": "dft", "energy_above_hull_meV_per_atom": 30, "magnetic_order": "ferromagnetic", "kind_of_order_is_decided_in_this_method": false}, "notes_on_the_results": {"notes": ["The gradients are for atoms at rest. Vzz is the tensor's principal value of largest size, in 10²¹ V/m², and η its asymmetry. C_Q is the size of eQVzz/h, for ¹⁹¹Ir, which has spin 3/2 and Q = +816 mb (Stone, IAEA, INDC(NDS)-0833, 2021). A site's number counts its element's sites in the structure's order. None is given as a value, since a gradient at Ir didn't settle.", "At Ir1, Vzz = +1.55 along c and η = 0.50, so ¹⁹¹Ir has C_Q = 30.6 MHz and its NQR line at 16.0 MHz. A coarser mesh of k-points changes it by 20%.", "At Ir2, Vzz = −1.12 along c and η = 0.45, so ¹⁹¹Ir has C_Q = 22.2 MHz and its NQR line at 11.4 MHz. A coarser mesh of k-points changes it by 15%.", "The gradient at Ir3 didn't settle, since its Vzz of about +0.60 changes by 0.61 on a coarser mesh of k-points.", "By Löwdin's projections, Ir1's d orbitals hold 8.14 electrons, and dxy + dx²−y² − (dxz + dyz)/2 − dz² is −0.02, with z along the axis of Vzz; Ir2's d orbitals hold 8.16 electrons, and dxy + dx²−y² − (dxz + dyz)/2 − dz² is +0.02, with z along the axis of Vzz. These counts move charge from anions to cations, so they compare only between sites with like neighbours, and to about 0.03 electron. A positive imbalance makes Vzz more positive, but uneven p orbitals, which aren't counted, often outweigh it.", "Vzz at other sites: Y1 +2.53, Y2 +1.67, Ni +0.36.", "At another element's site that isn't called unsure, a coarser mesh of k-points may change the gradient by up to a quarter, or by 0.04 × 10²¹ V/m² where it is small.", "The remaining notes are on the crystal's structure and ground state.", "The magnetic order is undecided, since the lowest states are too close to rank with confidence. DFT often gives a metal weak moments that the real one lacks, so this one's may not be real."]}, "run_times": {"this_property": ["r²SCAN single point with electric field gradients, 2 runs (12 atoms, spin-polarised, 800 eV cutoff): 4.5 min (420 k-points) and 11 min (900 k-points) on 16 vCPUs (AMD EPYC).", "r²SCAN single point (12 atoms, 384 k-points, spin-polarised): 79 s on 16 vCPUs (AMD EPYC).", "Together these used 4.4 vCPU-hours."]}}